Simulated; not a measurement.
{"formula": "C12H22CoN4O6", "space_group": "P-1", "property": "band gap", "method": {"name": "HSE06, without phonons or spin–orbit coupling", "program": "dft", "known_error": "In our tests on 44 magnetic insulators of 3d metals, HSE06 missed the measured gap, mostly an edge of absorption, by 0.7 eV on average, and was usually too wide."}, "notes": ["The least direct gap is taken within one spin.", "Excitations within a partly filled d shell can absorb light far below this gap.", "Coordinates of k are in the reciprocal axes of the conventional cell.", "The remaining notes are on the crystal's structure and ground state.", "r²SCAN+rVV10 can choose the wrong magnetic order, or give one to a crystal that really has none."], "caution": "The crystal's structure or ground state is in some doubt; see the notes after the results.", "values": {"band_gap_eV": 4.73, "gap_type": "indirect, but nearly direct", "valence_top_at": "Γ", "conduction_bottom_at": "zone-boundary point k = (0, 0.5, 0.5)", "least_direct_gap_eV": 4.74, "least_direct_gap_at": "Γ"}, "structure": {"cell": {"a": 5.516, "b": 8.53, "c": 8.716, "alpha": 76.05, "beta": 76.81, "gamma": 72.55}, "sites": [["N", "2i", 0.2407, 0.793, 0.902], ["N", "2i", 0.4445, 0.3867, 0.2203], ["H", "2i", 0.035, 0.3511, 0.0376], ["H", "2i", 0.0874, 0.5649, 0.2339], ["H", "2i", 0.0944, 0.3648, 0.3617], ["H", "2i", 0.203, 0.8124, 0.5788], ["H", "2i", 0.2159, 0.1559, 0.7624], ["H", "2i", 0.2308, 0.5063, 0.4087], ["H", "2i", 0.3964, 0.9348, 0.4397], ["H", "2i", 0.3649, 0.419, 0.8126], ["H", "2i", 0.4496, 0.1086, 0.859], ["H", "2i", 0.3928, 0.1539, 0.2005], ["H", "2i", 0.4619, 0.7212, 0.4374], ["Co", "1a", 0, 0, 0], ["C", "2i", 0.1277, 0.868, 0.3375], ["C", "2i", 0.1578, 0.6552, 0.9062], ["C", "2i", 0.1982, 0.4604, 0.3107], ["C", "2i", 0.306, 0.8332, 0.4565], ["C", "2i", 0.3522, 0.5421, 0.8314], ["C", "2i", 0.4816, 0.7639, 0.8244], ["O", "2i", 0.0862, 0.1648, 0.6145], ["O", "2i", 0.2108, 0.9256, 0.1912], ["O", "2i", 0.2605, 0.1476, 0.8703]], "relaxed_in": "r²SCAN+rVV10", "starting_structure": "a measured one from the Crystallography Open Database"}, "ground_state": {"method": "r²SCAN+rVV10", "program": "dft", "energy_above_hull_meV_per_atom": 132, "band_gap_eV": 1.77, "magnetic_order": "ferromagnetic", "kind_of_order_is_decided_in_this_method": false}, "notes_on_the_results": {"notes": ["Both edges belong to the minority spin.", "The remaining notes are on the crystal's structure and ground state.", "Its volume ends 6% smaller than in the measured structure from which it began. The calculation leaves out thermal and zero-point expansion.", "The magnetic order is undecided, since the lowest states are too close to rank with confidence."]}, "run_times": {"this_property": ["HSE06 single point with band energies (45 atoms, 24 k-points, bands at 5 k-points, spin-polarised): 76 s on 16 vCPUs (AMD EPYC)."]}}